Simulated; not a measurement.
{"formula": "Sc6Pd5Ga", "space_group": "Cmmm", "property": "relaxed structure and formation energy", "method": {"name": "r²SCAN", "program": "dft", "known_error": "On alloys and other crystals with few anions or none in our tests, it missed measured formation enthalpies by 0.05 eV per atom and volumes by 1.5% on average. Its competing phases and elements may have used any of our builds. Put on one zero, their energies agreed within 0.13 meV per atom in nine of ten, but about one magnetic run in fifty ended in another state."}, "notes": ["A learned potential took the relaxation's first steps, and DFT finished it. No distortion of lower symmetry was looked for, except any that an order of spins or orbitals brings, so the crystal may be unstable against one.", "The hull is built from a list of measured and predicted phases of these elements, in the same method. Most of those were relaxed by a learned potential and then loosely by DFT, which in a few left the potential's cell as it was.", "In our tests the cohesive energies of 22 transition metals missed by 0.4 eV per atom on average, and a compound carries its elements' errors in proportion.", "The states at the Fermi level are averaged over about 0.1 eV.", "A label such as Sc1 counts that element's sites, in the structure's order.", "The formation energy is relative to hcp Sc (ferromagnetic in r²SCAN, unlike the real metal; the moments lower that metal by about 40 meV per Sc atom), fcc Pd (ferromagnetic in r²SCAN, unlike the real metal; the moments lower that metal by about 10 meV per Pd atom) and α-Ga.", "Our list of phases has no other structure of this formula, so none was compared."], "values": {"formation_energy_eV_per_atom": -0.864, "energy_above_hull_meV_per_atom": 6, "cohesive_energy_eV_per_atom": 4.82, "band_gap_eV": 0.0, "states_at_fermi_level_per_eV_per_atom": 0.63, "unenhanced_sommerfeld_coefficient_mJ_per_K2_per_mol_of_atoms": 1.48, "density_g_per_cm3": 6.68, "volume_Å3_per_atom": 18.04, "magnetic_order": "none", "dimensions_of_bonding": 3, "is_polar": false, "nearest_neighbours_Å": {"Sc–Pd": 2.8, "Sc–Ga": 2.88}, "neighbours": {"Sc1": "6 Pd (2 at 2.80, 2 at 2.85 and 2 at 2.86 Å), 2 Ga at 2.88 Å and 6 Sc (1 at 3.24, 4 at 3.33 and 1 at 3.35 Å)", "Sc2": "7 Pd at 2.82 to 2.92 Å, 1 Ga at 2.88 Å and 6 Sc (2 at 3.27, 2 at 3.30 and 2 at 3.33 Å)", "Pd1": "8 Sc (4 at 2.85 and 4 at 2.88 Å), 2 Ga at 3.30 Å and 4 Pd at 3.33 Å", "Pd2": "8 Sc (2 at 2.82 and 6 at 2.86 Å) and 6 Pd (2 at 3.27, 2 at 3.30 and 2 at 3.33 Å)", "Pd3": "8 Sc (2 at 2.80, 4 at 2.86 and 2 at 2.92 Å), 2 Ga at 3.24 Å and 2 Pd at 3.30 Å", "Ga": "8 Sc at 2.88 Å and 6 Pd (4 at 3.24 and 2 at 3.30 Å)"}, "lowest_mixture_of_other_formulas": [{"formula": "Sc4Pd3Ga", "space_group": "R-3m", "share_of_atoms": 0.667, "formation_energy_eV_per_atom": -0.851, "structure_is_from": "Alexandria"}, {"formula": "ScPd", "space_group": "Pm-3m", "share_of_atoms": 0.333, "formation_energy_eV_per_atom": -0.908, "structure_is_from": "the Materials Project"}], "energy_above_that_mixture_meV_per_atom": 6}, "structure": {"cell": {"a": 4.681, "b": 14.03, "c": 6.594}, "sites": [["Sc", "4k", 0, 0, 0.2456], ["Sc", "8n", 0, 0.3316, 0.2501], ["Pd", "2b", 0.5, 0, 0], ["Pd", "4i", 0, 0.1684, 0], ["Pd", "4j", 0, 0.1601, 0.5], ["Ga", "2c", 0.5, 0, 0.5]], "relaxed_in": "r²SCAN", "before_relaxation": {"source": "a calculated one from the Alexandria database", "space_group": "Cmmm", "cell": {"a": 4.727, "b": 14.196, "c": 6.551}, "sites": [["Sc", "4k", 0, 0, 0.2456], ["Sc", "8n", 0, 0.3317, 0.2493], ["Pd", "2b", 0.5, 0, 0], ["Pd", "4i", 0, 0.1675, 0], ["Pd", "4j", 0, 0.1616, 0.5], ["Ga", "2c", 0.5, 0, 0.5]]}}, "notes_on_the_results": {"notes": ["The relaxed crystal is itself among the listed phases, one from Alexandria.", "No lower state came from starting with parallel or opposed spins."]}, "run_times": {"relaxation_and_ground_state": ["The learned potential PET-MAD, first guess at the structure, which DFT may not use (12 atoms): 8 s on 4 vCPUs (AMD EPYC).", "r²SCAN single point, 10 runs (12 atoms): from 11 s (144 k-points, light settings) to 35 s (144 k-points, spin-polarised, light settings) on 4 vCPUs (AMD EPYC), summing to 4.1 min.", "r²SCAN single point, 3 runs: from 11 s (12 atoms, 432 k-points) to 16 s (24 atoms, 80 k-points, spin-polarised, light settings) on 16 vCPUs (AMD EPYC), summing to 41 s.", "r²SCAN relaxation, 2 runs (12 atoms): 15 s (200 k-points, 5 steps) and 21 s (432 k-points, 4 steps) on 16 vCPUs (AMD EPYC).", "r²SCAN single point with band energies (12 atoms, 192 k-points, bands at 188 k-points): 13 s on 16 vCPUs (AMD EPYC).", "Together these used 41 vCPU-minutes."]}}